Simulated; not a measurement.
{"film": "amorphous InGaZnO₄ (cooled at 3 K/ps)", "defect": "an oxygen vacancy", "series": "Oxygen vacancies in amorphous InGaZnO₄ (cooled at 3 K/ps), from site to site", "method": "Plane-wave PAW DFT in our DFT code, at the one k-point (¼, ¼, ¼) and at the film's own fixed lattice. r²SCAN found the structures, with the middle of a smooth cutoff at 330 eV in the searches and then at 540 eV. HSE06, DD-PBE0 and HISS are single points at those structures, at 510 eV. DD-PBE0 has 1/ε∞ = 0.275 of exact exchange, by the film's calculated ε∞, and HISS is a double range-separated hybrid. An even number of electrons was relaxed without spin, and then tested for a lower magnetic state in r²SCAN, but in the hybrids only at saddles with a narrow gap. \"HSE06, relaxed\" is no single point, but has each structure converged again in HSE06. At each charge DFT relaxed starting structures about the site, and for a full shell that stayed there a learned potential proposed more. The lowest form at the site was taken, which needn't be the lowest in the cell. Where hops were searched, it then settled, step by step, into any lower minimum that it reaches with its electrons kept, either over less than 0.2 eV or, if that minimum is no hop away, by a way no higher than its lowest hop. Values are for the settled form unless they say otherwise. A vacancy lies at that O site of the perfect film which is left over when all O are matched to those by the least movement, so it can move while trapped electrons stay on some of the same metals. An ionised one often settles at another site, and its main level then includes that move. Annealing, which wasn't done, would let an ionised one find lower sites and the glass close up further about it, and so raise its levels. A formation energy has the Fermi level at the conduction edge, counts O from ½O₂ and H from ½H₂ at rest, and has Kumagai and Oba's correction for a charge's images. A level (q/q′) is the Fermi level at which those charges tie. Levels are counted from the same method's conduction edge in the perfect cell, with its atoms at rest, so a negative one is in the gap and a positive one in the band. That edge is at Γ, from a 2×2×2 mesh. Electrons that spread over more than a quarter of the atoms are the band's, and give no value. Atoms' shares and charges, lengths and harmonic wavenumbers are r²SCAN's. A free energy adds the ideal gas and three modes for each atom that comes or goes, and no other change in the film's vibrations or edges. To see whether the glass itself had relaxed, each full shell's form was undone, with any missing O put back in the best of up to 25 holes. A form one hop away wasn't, and may include such a gain. It's the end of one of the lowest few hops, and others may end lower. In, Ga and Zn count as bonded to O within 2.65, 2.35 and 2.5 Å, and to H within 2.45, 2.2 and 2.25. A bond to O is broken or made if it passes that by 0.15 Å on both sides. Coordinates are in Å from the O, the vacant site, the H or the middle of two H.", "film's_making": "The film is modelled by 8 cubic, periodic and stoichiometric cells of 168 atoms, with no surface and no hydrogen of their own. A learned potential cooled each from a melt, at 3 K/ps from 1,900 to 700 K, at no pressure. r²SCAN relaxed the cells to zero pressure, though a cube keeps a shear stress of about 1 GPa, and aged them: it put a vacancy (neutral, and +2) or a proton at each O, or a hydride beside each metal atom, relaxed, undid that and relaxed again, and kept any form that was over 0.04 eV lower with no O–O or metal–metal bond. A wider search can still find lower ones. A sputtered or ALD film isn't made so, and its structure may differ.", "known_errors": "At 34 sites r²SCAN's search was repeated with twice the effort and another seed. Of their 60 forms, 49 kept their energy within 0.05 eV. Seven came out lower, by up to 0.4 eV (about 30% of r²SCAN's gap), and four higher, by up to 0.75. Forms in five compositions were relaxed again in cells eight times as large, in r²SCAN at the lower cutoff and with no new search. Some bare vacancies then gave their electrons to the band, and fell by 0.4 to 1.5 eV (30% of r²SCAN's gap or more), so the small cell can hold forms that a film wouldn't. They were all three neutral ones whose filled level lay within 0.3 eV of the conduction edge, three of 13 from there to 0.7, and seven of nine at +1 within 0.6, but none of 13 deeper forms. With electrons kept at the defect, 39 levels moved by 0.05 eV (root mean square; 4% of that gap), and 81 formation energies by 0.06, but 20 others, in which more than five atoms move over 0.5 Å, by 0.18 (15%). At the same structures, 16 r²SCAN levels differed in VASP by 0.04 eV, and 40 formation energies by 0.07 (root mean squares; 3 and 5% of the gap). From each method's conduction edge, 29 levels lay on average 0.57 eV higher in r²SCAN than in the RPA with G₀W₀'s edge, and 0.40 higher in HSE06 (19 and 14% of G₀W₀'s gap). DD-PBE0's and HISS's differed from the RPA's by 2 and 5% of it (root mean squares), though their gaps are 17% wider. Where the ionised vacancy barely stays at its site, how far it settles depends on the search. ", "lab_check": "We found no measured thermodynamic level or formation energy of this defect in an amorphous film, so those and their trends with composition are unchecked. In crystalline ZnO, each method makes the vacancy deep, with no stable +1 charge, as is observed. Its filled level's depth there was 32% (1.0 eV) less than its absorption peak's energy in HSE06, which misses our bar of 0.8 eV, and 9 to 11% less in DD-PBE0 and HISS. With no bar set, 53 neutral vacancies' filled levels in amorphous InGaZnO₄ were compared with the mean optical depths of states in two sorts of transistor, which were put down to vacancies only by comparison with DFT. On average HSE06's were 17 and 31% too shallow, DD-PBE0's 36 and 13% too deep, and HISS's within 15%. HSE06's gap of amorphous InGaZnO₄ is 21% under measured ones, and DD-PBE0's and HISS's are 8 to 9% over.", "cell": {"atoms": "In24 Ga24 Zn24 O96", "side_Å": 12.9, "film's_density_g/cm³": 5.88}, "site": "cell 7, site 75 (In3), an O that was chosen at random, apart from its cell's others", "that_O_in_the_perfect_film": {"its_metals_(and_how_many_O_each_has)": "In at 2.06 Å (5 O), In at 2.09 Å (6 O), In at 2.10 Å (6 O)", "Bader_charge_e": -1.28, "electron's_potential_energy_over_the_mean_at_O_eV": 0.42, "atoms_within_3.5_Å_xyz": "O 0.00 0.00 0.00; In 0.88 0.59 1.77; In -1.67 1.25 0.06; In 0.13 -1.90 -0.88; Zn 2.51 0.36 -1.15; O 2.71 0.41 0.89; O -0.65 2.31 1.66; O -2.73 -0.25 -1.04; O 2.10 -1.50 -1.53; O -2.39 -0.13 1.90; O 1.82 2.19 -1.25; O 0.12 -1.10 2.95; O -1.73 -2.64 -0.11; O -1.35 2.43 -1.62; O 1.20 -2.91 0.84; Ga -2.96 -1.58 0.74"}, "cell's_gap_eV": {"r²SCAN": 1.55, "HSE06": 2.64, "DD-PBE0": 3.58, "HISS": 3.56, "HSE06, relaxed": 2.7}, "calculated_static_permittivity_in_the_correction": 12.8, "charges": [{"charge": "+2", "starting_structures": "28, of which 2 went to another place or bonding", "film's_change": {"furthest_move": "O by 1.38 Å", "move_over_0.5_Å": "6 O, 2 In, 2 Zn and 1 Ga", "bonds_broken": "2 In–O, 1 Ga–O and 3 Zn–O", "bonds_made": "4 In–O, 1 Ga–O and 1 Zn–O"}, "atoms_within_3.5_Å_xyz": "O -1.77 -0.62 -0.76; In -0.04 -2.02 -0.93; In 0.93 0.77 1.95; In -1.96 1.28 0.22; O -0.23 -0.86 2.58; O 1.89 -1.42 -1.48; Zn 2.56 0.35 -1.09; O 2.64 0.25 0.97; O -0.64 2.22 1.64; O 1.69 2.08 -0.96; O -1.37 2.31 -1.46; O 1.11 -2.81 0.84; O -2.71 -0.07 1.79; Ga -2.85 -1.68 0.71; O -1.63 -3.01 0.13; Ga 0.32 2.97 -1.79", "formation_energy_eV": {"r²SCAN": 3.92, "HSE06": 4.17, "DD-PBE0": 5.04, "HISS": 5.35, "HSE06, relaxed": 4.23}, "of_which_the_images'_correction_in_r²SCAN_eV": 0.37, "a_lower_form_one_hop_away": {"hop": "the vacancy moves", "barrier_in_r²SCAN_eV": 0.45, "formation_energy_eV": {"r²SCAN": 2.92, "HSE06": 3.12, "DD-PBE0": 3.97, "HISS": 4.11, "HSE06, relaxed": 3.2}}}, {"charge": "+1", "starting_structures": "3", "trapped_electrons": {"of_the_highest_filled_level": "In with 4 O has 21% (and gains 0.37 e), In with 5 O has 11% (and gains 0.21 e), In with 5 O has 6% (and gains 0.15 e)", "closest_of_those_metals": "In–In at 3.09 Å, against 3.14 in the perfect film"}, "film's_change": {"furthest_move": "O by 0.20 Å"}, "trapped_electrons'_Kohn–Sham_level_eV": {"r²SCAN": -0.79, "HSE06": -1.33, "DD-PBE0": -2.17, "HISS": -1.86, "HSE06, relaxed": -1.34}, "formation_energy_eV": {"r²SCAN": 4.01, "HSE06": 4.05, "DD-PBE0": 4.51, "HISS": 4.85, "HSE06, relaxed": 4.08}, "of_which_the_images'_correction_in_r²SCAN_eV": 0.13}, {"charge": "0", "starting_structures": "31", "trapped_electrons": {"of_the_highest_filled_level": "In with 4 O has 22% (and gains 0.70 e), In with 5 O has 11% (and gains 0.30 e), In with 5 O has 7% (and gains 0.21 e)", "closest_of_those_metals": "In–In at 2.88 Å, against 3.14 in the perfect film"}, "film's_change": {"furthest_move": "In by 0.22 Å"}, "atoms_within_3.5_Å_xyz": "In 0.82 0.47 1.60; In -1.57 1.24 0.18; In 0.14 -1.94 -0.88; O -2.62 -0.25 -0.98; O 2.72 0.32 0.84; Zn 2.62 0.37 -1.18; O 2.08 -1.47 -1.52; O 1.80 2.15 -1.22; O -2.39 -0.14 1.93; O -0.74 2.47 1.71; O -1.68 -2.63 -0.06; O -1.33 2.39 -1.55; O 0.11 -1.18 3.00; O 1.20 -2.91 0.84; Ga -2.96 -1.57 0.76", "trapped_electrons'_Kohn–Sham_level_eV": {"r²SCAN": -0.75, "HSE06": -1.32, "DD-PBE0": -2.15, "HISS": -1.81, "HSE06, relaxed": -1.4}, "formation_energy_eV": {"r²SCAN": 3.6, "HSE06": 3.36, "DD-PBE0": 3.43, "HISS": 3.83, "HSE06, relaxed": 3.35}}], "level_(+2/0)_from_the_conduction_edge_eV": {"r²SCAN": -0.16, "HSE06": -0.41, "DD-PBE0": -0.81, "HISS": -0.76, "HSE06, relaxed": -0.44}, "that_level_with_the_lower_forms_one_hop_away_eV": {"r²SCAN": 0.34, "HSE06": 0.12, "DD-PBE0": -0.27, "HISS": -0.14, "HSE06, relaxed": 0.07}, "stable_charge_at_the_conduction_edge,_before_any_hop": {"r²SCAN": "0", "HSE06": "0", "DD-PBE0": "0", "HISS": "0", "HSE06, relaxed": "0"}, "those_methods_agree_on_it": true, "levels_with_every_charge_at_the_chosen_site_eV": {"(+2/+1)": {"r²SCAN": 0.09, "HSE06": -0.13, "DD-PBE0": -0.54, "HISS": -0.5, "HSE06, relaxed": -0.15}, "(+1/0)": {"r²SCAN": -0.41, "HSE06": -0.68, "DD-PBE0": -1.08, "HISS": -1.02, "HSE06, relaxed": -0.73}}, "correlation_energy_U_there,_the_second_electron's_level_less_the_first's_eV": {"r²SCAN": -0.5, "HSE06": -0.56, "DD-PBE0": -0.55, "HISS": -0.52, "HSE06, relaxed": -0.59}, "notes": ["At charge +2, the film doesn't go back once the defect is undone, but in r²SCAN stays 0.30 eV over where it began.", "In r²SCAN, HSE06 and relaxed HSE06, the other charge is the stable one after that hop."], "note_on_the_runs": "A run of rough relaxations has up to four, with the time of all and the steps of the longest.", "run_times": ["rough r²SCAN relaxations of a search, in our DFT code, 29 runs (167 to 168 atoms): 59 to 629 s each on 8 vCPUs (AMD EPYC, Intel Xeon).", "relaxations with a learned potential, and not DFT, 2 runs (167 atoms): 6 to 7 s each on one shared H100.", "r²SCAN relaxation and single point, in our DFT code, 5 runs (167 to 168 atoms): 147 to 381 s each on 8 vCPUs (AMD EPYC).", "single points in HSE06, DD-PBE0, HISS, with the search for lower states, in our DFT code, 4 runs (167 to 168 atoms): 37 to 166 s each on one H200.", "HSE06 relaxation and single point, in our DFT code, 4 runs (167 to 168 atoms): 22 to 69 s each on one H200.", "the molecule O₂ in each method, in our DFT code (2 atoms): 256 s on 8 vCPUs (AMD EPYC).", "r²SCAN force constants by finite differences, in our DFT code (168 atoms): 209 s on 8 vCPUs (AMD EPYC).", "single points in r²SCAN, HSE06, DD-PBE0, HISS, with the search for lower states, in our DFT code (168 atoms): 124 s on one H200.", "single points in HSE06, with the search for lower states, in our DFT code (168 atoms): 36 s on one H200."]}